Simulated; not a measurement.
{"formula": "RhPtZnIn", "space_group": "F-43m", "property": "Bader charges", "method": {"name": "r²SCAN, with Bader's analysis of the density", "program": "our DFT code", "known_error": "In our tests on over 100 crystals, our DFT code's and VASP's mean charges of an element differed by 0.01 e in the median, and by about 0.3 e at most, in perchlorates, where our DFT code's match a calculation with all the electrons."}, "notes": ["A Bader charge is not an oxidation state: in a salt it's usually smaller, and in an alloy it also counts how the atoms share the space.", "Our own script averages the atoms' charges, and gives any maximum of the density on a bond between two like atoms of a non-metal or metalloid to those atoms.", "Electrons between the atoms, as in an electride, count as an atom's unless the density has a maximum there.", "The values leave out spin–orbit coupling."], "caution": "The crystal's structure or ground state is in some doubt; see the notes after the results.", "structure": {"cell": {"a": 6.271}, "sites": [["Rh", "4a", 0, 0, 0], ["Pt", "4b", 0.5, 0.5, 0.5], ["Zn", "4c", 0.25, 0.25, 0.25], ["In", "4d", 0.75, 0.75, 0.75]], "relaxed_in": "r²SCAN", "starting_structure": "a calculated one from the Alexandria database"}, "values": {"mean_charges_e": {"Rh": -0.49, "Pt": -0.94, "Zn": 0.57, "In": 0.86}, "mean_basin_volumes_Å3": {"Rh": 17.1, "Pt": 19.8, "Zn": 11.1, "In": 13.7}}, "ground_state": {"method": "r²SCAN", "program": "our DFT code", "energy_above_hull_meV_per_atom": 66, "magnetic_order": "ferromagnetic", "kind_of_order_is_decided_in_this_method": false}, "notes_on_the_results": {"notes": ["The remaining notes are on the crystal's structure and ground state.", "The magnetic order is undecided, since the lowest states are too close to rank with confidence. DFT often gives a metal weak moments that the real one lacks, so this one's may not be real."]}, "run_times": {"this_property": ["Our DFT code, r²SCAN single point with Bader charges (4 atoms, 15×15×15 k-mesh, spin-polarised): 1.9 min on 4 vCPUs (Intel Xeon)."]}}